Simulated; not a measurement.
{"formula": "SnS2", "space_group": "R-3m", "property": "point defect", "of": {"defect": "interstitial H"}, "method": {"name": "HSE06 supercell at one k-point, with the atoms held where r²SCAN+rVV10 left them after a search in PBEsol, and corrected for its size", "program": "VASP 6.6.1, with our DFT code for the band gap and the permittivities, and pydefect 0.10.1 for the correction", "known_error": "This sort of defect wasn't checked systematically, but donors' levels deeper than 0.1 eV were 0.3 eV from measured ones on average, and anion vacancies' 0.5 eV."}, "notes": ["Charges from +1 to −1 were calculated, in a supercell of 63 atoms whose images lie 9.7 Å apart. There, at one mean-value k-point, away from Γ, VASP relaxed twelve defect structures with PBEsol, and then, with r²SCAN+rVV10, the best at each charge that the defect held. A relaxation stops, often at its first step in the second functional, once it is predicted to gain under 4 meV more in the first or 8 meV in the second, and that gain is counted. One that runs out of steps may have up to 50 meV left. The size correction (after Kumagai and Oba) uses a static permittivity of 5.6 to 16.9 by axis.", "VASP then ran HSE06 on four of the defect's structures and on the perfect cell, with the atoms held. Those are the states that were stable in r²SCAN or might become so, and the hybrid hasn't tested any other charge. The valence-band top is the perfect cell's highest level, moved by r²SCAN's step from its k-point to the true top, and the gap of 2.3 eV is HSE06's by our DFT code. These values leave out spin–orbit coupling, which hardly changes the ground state's gap.", "Only its likeliest places were calculated, so a lower one may have been missed. Only the nearest neighbours are listed, so longer bonds may be left out.", "The remaining notes are on the crystal's structure and ground state.", "The gap in r²SCAN+rVV10 is typically 20 to 30% too narrow, by our tests."], "caution": "Some of these results are doubtful; see the notes after them.", "values": {"host_band_gap_eV": 2.27, "stable_charges": [1, 0], "further_charges_may_be_stable": true, "transition_levels": [{"charges": "+1/0", "above_valence_band_eV": null, "below_conduction_band_eV": null}]}, "structure": {"cell": {"a": 3.661, "c": 53.699}, "sites": [["Sn", "3a", 0, 0, 0], ["Sn", "6c", 0, 0, 0.4445], ["S", "6c", 0, 0, 0.1385], ["S", "6c", 0, 0, 0.2494], ["S", "6c", 0, 0, 0.3606]], "relaxed_in": "r²SCAN+rVV10", "starting_structure": "a calculated one from the Materials Cloud three-dimensional crystals database, as copied in the data set Massive Atomic Diversity"}, "ground_state": {"method": "r²SCAN+rVV10", "program": "our DFT code", "energy_above_hull_meV_per_atom": 0, "magnetic_order": "none"}, "notes_on_the_results": {"notes": ["As the Fermi level rises through the gap, the defect's charge goes from +1 to 0. (+1/0) isn't settled: at a charge of 0, the study in r²SCAN, with self-interaction taken out, traps its electron, and the hybrid binds it less than that study does, and by under 0.6 eV if at all, on a structure from that study. Whatever that state's energy, the charges +1 and −1 cross 2.22 eV above the valence-band top and 0.05 eV below the conduction-band bottom, so the donor level is at least that deep. It isn't known whether the defect can turn negative.", "Counting from the valence-band top, the study from r²SCAN+rVV10's energies, in the same gap, has (+1/0) at 1.94 eV. That study's energy at a charge of 0 isn't plain r²SCAN's, whose self-interaction tends to spread a carrier. The trapped electron's energy is taken from its orbital, as calculated in the same structure without that carrier. Not all of that study's levels are settled.", "At a charge of +1, it has 1 S at 1.39 Å.", "With self-interaction taken out, the study in r²SCAN traps an electron 0.32 eV from the conduction-band bottom, at a charge of 0. Methods can differ by half an eV or more on such a carrier, even on one structure.", "These further numbers aren't settled. A state at a charge of 0 isn't counted, since a carrier is bound less than in r²SCAN with its self-interaction taken out. If it is counted, then by HSE06's own states, at +1, 0 and −1, (+1/0) lies 0.12 eV below the conduction-band bottom.", "No starting structure put a second electron into the first one's distortion, so a state with two may lie lower than any here, which would deepen its level or add one."]}, "run_times": {"this_property": ["Our DFT code, r²SCAN single point, 2 runs (9 atoms): 4 s (49 k-points) and 8 s (200 k-points) on 4 vCPUs (AMD EPYC).", "Our DFT code, r²SCAN single point with band energies, 3 runs (9 atoms): from 6 s (49 k-points, bands at 28 k-points) to 8 s (49 k-points, bands at 39 k-points) on 4 vCPUs (AMD EPYC), summing to 21 s.", "Our DFT code, HSE06 single point with band energies (9 atoms, 49 k-points, bands at 2 k-points): 26 s on 16 vCPUs (AMD EPYC).", "Our DFT code, r²SCAN DFPT Γ-point phonons, permittivity and Born charges with their ground state (9 atoms, 100 k-points, further k-points of its own for the field's response): 23 s on 16 vCPUs (AMD EPYC).", "pydefect, finite-size charge corrections, 20 runs: 2 to 5 s each on 4 vCPUs, summing to 62 s.", "Its runs, timed or not, include those on the perfect crystal, and the semilocal search for the defect's structures."]}}